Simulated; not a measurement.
{"formula": "Rb3Ho2ErO6", "space_group": "C2/m", "property": "effective masses", "method": {"name": "r²SCAN without spin–orbit coupling or phonons, as the bare bands' conductivity masses, averaged over each edge's carriers at 300 K", "program": "Our DFT code and BoltzTraP2 26.3.1", "known_error": "We have no test with 4f electrons in the core, and in our tests against HSE06 with spin–orbit coupling, r²SCAN's mean masses were 8% off for the electrons of 12 semiconductors and 13% off for the holes of nine, which were mostly too light."}, "notes": ["A carrier's mass is the harmonic mean over directions.", "The distance to the next band is the least at one k-point, among the states within 0.1 eV of the edge.", "Real 4f levels, which are left out, can lie within the gap, and then take the place of a band edge.", "Coordinates of k are in the reciprocal axes of the conventional cell.", "The remaining notes are on the crystal's structure and ground state.", "Ho and Er are calculated as trivalent, with their 4f electrons held in the core, so those moments and levels are left out. Their PAW files are pslibrary's, regenerated with an added f projector that was set by agreement with VASP.", "The gap in r²SCAN is usually too narrow, but the 4f levels that are left out, above all Pr's and Tb's, can really lie inside a wide gap, and make the real one narrower still."], "caution": "Some of these results are doubtful; see the notes after them.", "structure": {"cell": {"a": 5.974, "b": 10.347, "c": 6.796, "beta": 107.04}, "sites": [["Rb", "2a", 0, 0, 0], ["Rb", "4g", 0, 0.3334, 0], ["Ho", "4h", 0, 0.1667, 0.5], ["Er", "2d", 0, 0.5, 0.5], ["O", "4i", 0.2262, 0, 0.6747], ["O", "8j", 0.2242, 0.334, 0.6746]], "relaxed_in": "r²SCAN", "starting_structure": "a calculated one from the Alexandria database"}, "values": {"electron_mass_mₑ": 0.58, "electron_masses_by_direction_mₑ": {"along a": 0.55, "along b": 0.55, "normal to the ab plane": 0.64}, "electron_density_of_states_mass_mₑ": 1.3, "effective_density_of_conduction_states_at_300_K_per_cm3": 3.7e+19, "conduction_bottom_at": "zone-boundary point k = (0, 1, 0)", "distance_to_the_next_conduction_band_eV": 0.93, "hole_mass_mₑ": 2.2, "hole_masses_by_direction_mₑ": {"along a": 1.9, "along b": 1.9, "normal to the ab plane": 3.5}, "hole_density_of_states_mass_mₑ": 6.6, "effective_density_of_valence_states_at_300_K_per_cm3": 4.3e+20, "valence_top_at": "Γ", "distance_to_the_next_valence_band_eV": 0.0}, "ground_state": {"method": "r²SCAN", "program": "our DFT code", "energy_above_hull_meV_per_atom": 2, "magnetic_order_without_4f_moments": "none"}, "notes_on_the_results": {"notes": ["Two bands meet at the valence top, to within 5 meV.", "A check of the slopes at some points suggests that the interpolation makes the holes about 8% too heavy."]}, "run_times": {"this_property": ["Our DFT code, r²SCAN single point with band energies, 5 runs (12 atoms, 48 k-points): from 6 s (bands at 276 k-points) to 12 s (bands at 320 k-points) on 16 vCPUs, summing to 47 s.", "BoltzTraP2, band interpolation and Boltzmann transport (12 atoms, 8 bands, 583 irreducible k-points): 9 s on 4 vCPUs (AMD EPYC).", "Together these used 13 vCPU-minutes."]}}